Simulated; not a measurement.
{"series": "Ir(Cp)* + O* → Ir(cyclo[CCHCHCHCH])* + OH* (Cp is cyclopentadienyl, C5H5), on the clean faces of conductors", "what_changes": "the face", "about": "These values are gathered from the members' own records, and the series may have further members that aren't given here. A pair of members is compared in the methods that have both. The methods disagree on it if two put it in opposite orders, each by more than any stated margin, and it's otherwise too close to tell if one is within that margin. Signs are counted likewise. A percentage is null where the mean size is within the margin. Agreement between methods doesn't show that they're right.", "quantities": [{"quantity": "the reaction's energy, in eV", "methods_and_checks": ["Plane-wave PAW DFT. rev-vdW-DF2 made the structures and vibrations, from starts that learned potentials proposed, and r²SCAN+rVV10, optB88-vdW and RPBE are single points on those structures. optB88-vdW is close kin to rev-vdW-DF2, so their agreement shows little, and RPBE has no dispersion, so it binds large fragments too weakly. A star marks what is adsorbed. Each fragment is alone in its cell on a clean face, where a film that grows is crowded and rough. Energies are electronic, with no zero-point energy unless they say so. Against 9 binding energies of H, O and small molecules on Ru, Rh and Ir, derived from measurements, the mean absolute error was 0.33 eV (29% of the mean size) in rev-vdW-DF2, 0.49 (43%) in r²SCAN+rVV10, 0.33 (29%) in optB88-vdW and 0.29 (25%) in RPBE. In rev-vdW-DF2, all of them were too strong. RPBE's error is mostly that of NH₃ and two alkanes, which it binds too weakly or not at all. In rev-vdW-DF2, 7 differences between them of over 0.2 eV (0.61 on average) were 25% off, and 100% had the right sign. So rev-vdW-DF2 missed our pass mark (0.2 eV and 25%, with differences under 50% off and 85% right in sign). Trends between faces are barely tested. No measured case had a halogen, a precursor or a large ligand, or was on Mo or a compound. In all 26 whole reactions that were checked against tabulated enthalpies (of metal halides, carbonyls and RuO₄), all four methods put the way from the gaseous precursor to the film too far uphill, by a mean 1.6 to 1.9 eV a molecule (47% to 57% of the mean size). Their spread doesn't show this error, and how it's shared among the steps is unknown."], "members": [{"member": "Ir(100)", "note": "Ir(cyclo[CCHCHCHCH])* has a ring that lies on the slab, and holds its Ir by only one carbon, so it's well on the way to splitting.", "rev-vdW-DF2": 0.15, "r²SCAN+rVV10": 0.04, "optB88-vdW": 0.27, "RPBE": 0.85}, {"member": "Ir(111)", "note": "Ir(cyclo[CCHCHCHCH])* has a ring that lies on the slab, and holds its Ir by only one carbon, so it's well on the way to splitting.", "rev-vdW-DF2": 0.88, "r²SCAN+rVV10": 0.84, "optB88-vdW": 1.0, "RPBE": 1.6}, {"member": "Ir(211)", "note": "Ir(cyclo[CCHCHCHCH])* has a ring that lies on the slab, and holds its Ir by only one carbon, so it's well on the way to splitting.", "rev-vdW-DF2": 0.1, "r²SCAN+rVV10": 0.0, "optB88-vdW": 0.19, "RPBE": 0.31}], "agreement": {"margin": 0.05, "all methods but RPBE": {"on_each_member's_sign": {"agree": 1, "disagree": 0, "too_close_to_tell": 2}, "on_each_pair's_order": {"agree": 2, "disagree": 0, "too_close_to_tell": 1}}, "all methods": {"on_each_member's_sign": {"agree": 1, "disagree": 0, "too_close_to_tell": 2}, "on_each_pair's_order": {"agree": 2, "disagree": 0, "too_close_to_tell": 1}}, "r²SCAN+rVV10 against rev-vdW-DF2": {"on_each_member's_sign": {"agree": 1, "disagree": 0, "too_close_to_tell": 2}, "on_each_pair's_order": {"agree": 2, "disagree": 0, "too_close_to_tell": 1}, "mean_difference": -0.0833, "mean_absolute_difference_as_percent_of_the_mean_size": 22.1, "mean_absolute_difference_in_changes_between_members_as_percent_of_their_mean_size": 9.0}, "optB88-vdW against rev-vdW-DF2": {"on_each_member's_sign": {"agree": 3, "disagree": 0}, "on_each_pair's_order": {"agree": 2, "disagree": 0, "too_close_to_tell": 1}, "mean_difference": 0.11, "mean_absolute_difference_as_percent_of_the_mean_size": 29.2, "mean_absolute_difference_in_changes_between_members_as_percent_of_their_mean_size": 3.8}, "RPBE against rev-vdW-DF2": {"on_each_member's_sign": {"agree": 3, "disagree": 0}, "on_each_pair's_order": {"agree": 2, "disagree": 0, "too_close_to_tell": 1}, "mean_difference": 0.543, "mean_absolute_difference_as_percent_of_the_mean_size": 144.2, "mean_absolute_difference_in_changes_between_members_as_percent_of_their_mean_size": 65.4}}}, {"quantity": "the barrier, as the rise from the reactants to the highest of them, the top and the products, in eV", "methods_and_checks": ["Plane-wave PAW DFT. rev-vdW-DF2 made the structures and vibrations, from starts that learned potentials proposed, and r²SCAN+rVV10, optB88-vdW and RPBE are single points on those structures. optB88-vdW is close kin to rev-vdW-DF2, so their agreement shows little, and RPBE has no dispersion, so it binds large fragments too weakly. A star marks what is adsorbed. Each fragment is alone in its cell on a clean face, where a film that grows is crowded and rough. Energies are electronic, with no zero-point energy unless they say so. Against 15 barriers of small molecules on Ru, Rh, Ir and NiAl, derived from measurements (three are those of functionals that match molecular beams, one of them RPBE), the mean absolute error was 0.41 eV (46% of the mean size) in rev-vdW-DF2, 0.50 (55%) in r²SCAN+rVV10, 0.35 (39%) in optB88-vdW and 0.16 (18%) in RPBE. On average rev-vdW-DF2 put the 7 from the gas 0.56 eV (77%) too low, the 5 splittings on the surface 0.29 eV (31%) too low and the 3 recombinations 0.28 eV (22%) too high. In rev-vdW-DF2, 29 differences between them of over 0.2 eV (0.87 on average) were 58% off, and 86% had the right sign. So rev-vdW-DF2 missed our pass mark (0.2 eV and 25%, with differences under 50% off and 85% right in sign). RPBE met it. Trends between faces are barely tested. No measured case had a halogen, a precursor or a large ligand, or was on Mo or a silicide. In all 26 whole reactions that were checked against tabulated enthalpies (of metal halides, carbonyls and RuO₄), all four methods put the way from the gaseous precursor to the film too far uphill, by a mean 1.6 to 1.9 eV a molecule (47% to 57% of the mean size). Their spread doesn't show this error, and how it's shared among the steps is unknown."], "members": [{"member": "Ir(100)", "note": "Ir(cyclo[CCHCHCHCH])* has a ring that lies on the slab, and holds its Ir by only one carbon, so it's well on the way to splitting.", "rev-vdW-DF2": 1.45, "r²SCAN+rVV10": 1.51, "optB88-vdW": 1.54, "RPBE": 1.82}, {"member": "Ir(111)", "note": "Ir(cyclo[CCHCHCHCH])* has a ring that lies on the slab, and holds its Ir by only one carbon, so it's well on the way to splitting.", "rev-vdW-DF2": 1.89, "r²SCAN+rVV10": 1.95, "optB88-vdW": 1.97, "RPBE": 2.14}, {"member": "Ir(211)", "note": "Ir(cyclo[CCHCHCHCH])* has a ring that lies on the slab, and holds its Ir by only one carbon, so it's well on the way to splitting.", "rev-vdW-DF2": 1.16, "r²SCAN+rVV10": 1.12, "optB88-vdW": 1.22, "RPBE": 1.24}], "agreement": {"margin": 0.05, "all methods but RPBE": {"on_each_member's_sign": {"agree": 3, "disagree": 0}, "on_each_pair's_order": {"agree": 3, "disagree": 0}}, "all methods": {"on_each_member's_sign": {"agree": 3, "disagree": 0}, "on_each_pair's_order": {"agree": 3, "disagree": 0}}, "r²SCAN+rVV10 against rev-vdW-DF2": {"on_each_member's_sign": {"agree": 3, "disagree": 0}, "on_each_pair's_order": {"agree": 3, "disagree": 0}, "mean_difference": 0.0267, "mean_absolute_difference_as_percent_of_the_mean_size": 3.6, "mean_absolute_difference_in_changes_between_members_as_percent_of_their_mean_size": 13.7}, "optB88-vdW against rev-vdW-DF2": {"on_each_member's_sign": {"agree": 3, "disagree": 0}, "on_each_pair's_order": {"agree": 3, "disagree": 0}, "mean_difference": 0.0767, "mean_absolute_difference_as_percent_of_the_mean_size": 5.1, "mean_absolute_difference_in_changes_between_members_as_percent_of_their_mean_size": 4.1}, "RPBE against rev-vdW-DF2": {"on_each_member's_sign": {"agree": 3, "disagree": 0}, "on_each_pair's_order": {"agree": 3, "disagree": 0}, "mean_difference": 0.233, "mean_absolute_difference_as_percent_of_the_mean_size": 15.6, "mean_absolute_difference_in_changes_between_members_as_percent_of_their_mean_size": 39.7}}}]}